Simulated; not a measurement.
{"formula": "Y2Ni4ZnAs3", "space_group": "P-4m2", "property": "electric field gradients and quadrupole couplings", "method": {"name": "r²SCAN", "program": "our DFT code", "known_error": "In our tests on 74 crystals, 83 quadrupole couplings of various elements lay typically 10% from the measured ones, and within 25% four times in five, though small ones can be far off."}, "notes": ["The gradients are for atoms at rest. Vzz is the tensor's principal value of largest size. A coupling is the size of eQVzz/h, for the isotope's tabulated quadrupole moment Q (Stone, IAEA, INDC(NDS)-0833, 2021). A site's number counts its element's sites in the structure's order."], "caution": "Some of these results are doubtful; see the notes after them.", "structure": {"cell": {"a": 3.996, "c": 9.734}, "sites": [["Y", "2g", 0, 0.5, 0.2466], ["Ni", "1a", 0, 0, 0], ["Ni", "1b", 0.5, 0.5, 0], ["Ni", "2g", 0, 0.5, 0.6315], ["Zn", "1c", 0.5, 0.5, 0.5], ["As", "1d", 0, 0, 0.5], ["As", "2g", 0, 0.5, 0.8667]], "relaxed_in": "r²SCAN", "starting_structure": "a calculated one from the Alexandria database"}, "values": {"sites": {"Y": {"Vzz_1e21_V_per_m2": -3.5, "asymmetry": 0.34}, "Ni1": {"Vzz_1e21_V_per_m2": 1.93, "asymmetry": 0.0, "isotope": "61Ni", "quadrupole_coupling_size_MHz": 7.55, "highest_NQR_line_MHz": 3.78}, "Ni2": {"Vzz_1e21_V_per_m2": 0.57, "asymmetry": 0.0, "isotope": "61Ni", "quadrupole_coupling_size_MHz": 2.22, "highest_NQR_line_MHz": 1.11}, "Ni3": {"Vzz_1e21_V_per_m2": -0.86, "asymmetry": 0.0, "isotope": "61Ni", "quadrupole_coupling_size_MHz": 3.36, "highest_NQR_line_MHz": 1.68}, "Zn": {"Vzz_1e21_V_per_m2": -4.43, "asymmetry": 0.0, "isotope": "67Zn", "quadrupole_coupling_size_MHz": 13.1, "highest_NQR_line_MHz": 3.92}, "As1": {"Vzz_1e21_V_per_m2": -5.01, "asymmetry": 0.0, "Vzz_axis": "along c", "isotope": "75As", "quadrupole_coupling_size_MHz": 37.7, "highest_NQR_line_MHz": 18.8}, "As2": {"Vzz_1e21_V_per_m2": -1.51, "asymmetry": 0.34, "Vzz_axis": "at right angles to c", "isotope": "75As", "quadrupole_coupling_size_MHz": 11.3, "highest_NQR_line_MHz": 5.77}}}, "ground_state": {"method": "r²SCAN", "program": "our DFT code", "energy_above_hull_meV_per_atom": 48, "magnetic_order": "none"}, "notes_on_the_results": {"notes": ["By Löwdin's projections, As1's p orbital along the axis of Vzz holds 1.35 electrons, and the two across it 1.36 each on average; As2's p orbital along the axis of Vzz holds 1.35 electrons, and the two across it 1.31 each on average. These counts move charge from anions to cations, so they compare only between sites with like neighbours, and to about 0.03 electron. In our tests an imbalance of under 0.2 electron followed the gradient poorly.", "The gradient at Ni1, Ni2 and Ni3 is less sure than the known error says. In our repeats of gradients over 0.3 × 10²¹ V/m² that passed our other checks, our DFT code's and VASP's sizes differed by over a quarter at 17 of 48 sites of Ni and 12 of 44 of Ir, against 4% of all others.", "At Y, Ni1, Ni2, Ni3 and Zn, a coarser mesh of k-points may change the gradient by up to a quarter, or by 0.04 × 10²¹ V/m² where it is small."]}, "run_times": {"this_property": ["Our DFT code, r²SCAN single point with electric field gradients (10 atoms, 2,560 k-points): 49 s on 16 vCPUs (AMD EPYC).", "Our DFT code, r²SCAN single point with electric field gradients (10 atoms, 1,210 k-points): 74 s on 4 vCPUs (AMD EPYC).", "Our DFT code, r²SCAN single point (10 atoms, 588 k-points): 61 s on 4 vCPUs (AMD EPYC).", "Together these used 22 vCPU-minutes."]}}